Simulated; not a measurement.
{"formula": "ZnTiO3", "space_group": "R3c", "property": "lattice thermal conductivity", "of": {"temperature_K": 300}, "method": {"name": "the phonons' Boltzmann equation with three-phonon, four-phonon and isotope scattering, and wave-like tunnelling between branches, on forces from r²SCAN", "program": "The DFT code, phono3py 4.13 and FourPhonon 1.3, with our own scripts for the force constants", "known_error": "In our test of r²SCAN near 300 K on 44 crystals that are bonded in three dimensions, it lay typically 13% above single crystals' measured values and 50% above polycrystals', and one in ten was off by a factor of 2."}, "notes": ["The crystal is taken as perfectly ordered, and any mixing of its elements on one kind of site, as in a solid solution, would usually lower the conductivity, and greatly if their masses differ widely.", "The conductivity is a mean over directions, for the perfect lattice as it is at 0 K, whether or not that survives to this temperature.", "The force constants were fitted to the forces in 142 randomly displaced supercells, with Born charges found by perturbation theory with r²SCAN.", "The strongest bonds set the cubic forces' share, which says little of a loosely held atom.", "The carriers' medians are weighted by the heat that each mode carries, and that of the free path needn't be the product of the other two. These medians follow whichever modes still carry the heat, so more scattering can raise them.", "Branches are counted from the lowest at each wavevector.", "The phonons' mesh has 1,089 wavevectors, and a listed mode's share of the heat is that of all its equivalent wavevectors together. The modes nearest Γ also stand for the longer waves that the mesh misses, so their shares, and those of the lowest frequencies, depend on the mesh.", "Tunnelling between branches is in the conductivity, and is left out of the shares of the heat and of the medians. Tunnelling isn't calculated again for any figure in grains, with one isotope or without four-phonon scattering.", "The grains' walls are taken to scatter every phonon.", "Wavevectors q are in the reciprocal axes of the conventional cell.", "The remaining notes are on the crystal's structure and ground state.", "A real form can lie above another if it is made at high pressure or temperature. DFT can also misrank two forms, as r²SCAN puts rutile above anatase, and hcp Co above bcc.", "In a wide-gap oxide of Ti, V, Nb, Ta, Mo or W, the gap in r²SCAN is typically 0 to 15% below the measured edge of absorption, by our tests."], "structure": {"cell": {"a": 5.083, "c": 13.752}, "sites": [["Zn", "6a", 0, 0, 0], ["Ti", "6a", 0, 0, 0.2204], ["O", "18b", 0.0429, 0.3434, 0.2829]], "relaxed_in": "r²SCAN", "starting_structure": "a calculated one from the Materials Project"}, "values": {"conductivity_W_per_m_K": 5.3, "conductivity_by_axis_W_per_m_K": {"a": 5.2, "b": 5.2, "c": 5.7}, "isotopically_pure_conductivity_W_per_m_K": 5.4, "conductivity_in_100_nm_grains_W_per_m_K": 3.7, "lattice_thermal_diffusivity_mm2_per_s": 1.7, "isochoric_heat_capacity_MJ_per_m3_K": 3.12, "heat_carriers": {"median_free_path_nm": 34, "median_speed_km_per_s": 3.6, "median_lifetime_ps": 8.5, "percent_of_heat_capacity_that_carries_half_the_heat": 0.47}, "frequency_below_which_heat_is_carried_cm-1": {"50%": 70, "90%": 269}, "percent_of_heat_by_frequency_cm-1": {"0 to 50": 21, "50 to 100": 49, "100 to 150": 11, "150 to 200": 4, "200 to 250": 5, "250 to 300": 3, "300 to 350": 3, "over 350": 5}, "percent_of_heat_by_branch": {"1": 19, "2": 28, "3": 31, "4": 1, "5": 1, "6": 2, "7 to 30": 18}, "modes_that_carry_the_most_heat": [{"branch": 3, "at": "q = (1/11, 0, 0)", "equivalent_wavevectors": 6, "frequency_cm-1": 55, "speed_km_per_s": 7.9, "lifetime_ps": 27, "percent_of_heat": 12.5}, {"branch": 3, "at": "q = (0, 0, 1/3)", "equivalent_wavevectors": 2, "frequency_cm-1": 59, "speed_km_per_s": 7.1, "lifetime_ps": 32, "percent_of_heat": 5.5}, {"branch": 2, "at": "q = (1/11, 0, 1/3)", "equivalent_wavevectors": 6, "frequency_cm-1": 44, "speed_km_per_s": 4.0, "lifetime_ps": 38, "percent_of_heat": 4.5}, {"branch": 1, "at": "q = (1/11, 0, 0)", "equivalent_wavevectors": 6, "frequency_cm-1": 26, "speed_km_per_s": 3.7, "lifetime_ps": 31, "percent_of_heat": 3.3}, {"branch": 3, "at": "q = (1/11, 0, 1/3)", "equivalent_wavevectors": 6, "frequency_cm-1": 79, "speed_km_per_s": 6.9, "lifetime_ps": 8.6, "percent_of_heat": 3.1}, {"branch": 2, "at": "q = (1/11, 0, 0)", "equivalent_wavevectors": 6, "frequency_cm-1": 27, "speed_km_per_s": 4.0, "lifetime_ps": 26, "percent_of_heat": 3.1}, {"branch": 3, "at": "q = (0, 1/11, 1/3)", "equivalent_wavevectors": 6, "frequency_cm-1": 77, "speed_km_per_s": 6.7, "lifetime_ps": 8.5, "percent_of_heat": 3.0}, {"branch": 1, "at": "q = (0, 1/11, 1/3)", "equivalent_wavevectors": 6, "frequency_cm-1": 42, "speed_km_per_s": 3.8, "lifetime_ps": 26, "percent_of_heat": 2.8}], "heat_capacity_weighted_anharmonic_linewidth_percent_of_frequency": 3.3, "cubic_forces_at_classical_thermal_displacements_percent_of_harmonic": 16, "four_phonon_percent_of_heat_carrying_phonons_scattering": 11, "tunnelling_percent_of_conductivity": 11}, "ground_state": {"method": "r²SCAN", "program": "dft", "energy_above_hull_meV_per_atom": 35, "magnetic_order": "none"}, "notes_on_the_results": {"notes": ["The conductivity would be 11% higher without four-phonon scattering, and unchanged in the relaxation-time approximation.", "Our own correction for the longest sound waves, which phono3py's mesh samples poorly, gives 15% of the conductivity.", "A separate calculation of its harmonic spectrum, by frozen waves, found no imaginary mode at its own wavevectors.", "The remaining notes are on the crystal's structure and ground state.", "Another structure of this formula, one from the Materials Project in space group R-3, lies 26 meV per atom below the crystal."]}, "run_times": {"this_property": ["Drawing of randomly displaced supercells: 1 s on 4 vCPUs (Intel Xeon).", "r²SCAN single point, 124 runs: from 8 s (30 atoms, 9 k-points) to 20 s (40 atoms, 12 k-points) on 4 vCPUs (AMD EPYC), summing to 30 min.", "r²SCAN single point, 22 runs (50 atoms, 12 k-points): 6 to 14 s each on 16 vCPUs, summing to 3.1 min.", "r²SCAN DFPT permittivity and Born charges with their ground state (10 atoms, 108 k-points, 108-point k-mesh for the density and further k-points of its own for the field's response): 12 s on 4 vCPUs (Intel Xeon 6975P-C).", "phono3py and FourPhonon, phonon Boltzmann transport with three-phonon scattering and randomly sampled four-phonon processes, after a fit of force constants to given forces (10 atoms, 1,089 three-phonon q-points): 4.0 min on 16 vCPUs (AMD EPYC).", "Together these used 3.9 vCPU-hours."]}}